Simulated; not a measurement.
{"formula": "UAs2", "space_group": "P4/nmm", "property": "relaxed structure and ground state", "method": {"name": "rVV10", "program": "VASP 6.6.1", "in_general": "The crystal is relaxed with density functional theory in VASP, a plane-wave PAW code, using rVV10, a nonlocal van der Waals functional, with spin. DFT starts from a learned potential's guess (PET-MAD or PET-OMat) where that lies near the starting structure, and from the starting structure too where the guess goes far. A few collinear magnetic orders are tried wherever a moment survives, and the relaxation keeps the starting symmetry unless such an order lowers it. All this is at 0 K, for perfectly ordered crystals, without zero-point energy, spin–orbit coupling or a Hubbard U. VASP gives the energies, forces and stresses, and our own optimiser moves the atoms and the cell, with the stress corrected for the finite cutoff.", "caveats": ["The moments on uranium are the spins alone, without the orbital moment, which opposes the spin and is usually as large or larger. The real moments on uranium, and their order, may be quite different, and in many such metals they vanish.", "Spin–orbit coupling, which is left out, splits the 5f bands of uranium, and DFT can miss strong correlation in them, so the real states at the Fermi level may be quite different.", "A partly filled f shell can have several states, which VASP didn't search, so this one may not be the lowest. We haven't tested this functional against measurements on such crystals."]}, "notes": ["The moments on uranium are the spins alone, without the orbital moment, which opposes the spin and is usually as large or larger. The real moments on uranium, and their order, may be quite different, and in many such metals they vanish.", "Uranium has no stable isotope, so this crystal is radioactive.", "A partly filled f shell can have several states, which VASP didn't search, so this one may not be the lowest. We haven't tested this functional against measurements on such crystals."], "values": {"volume_Å3_per_atom": 22.4, "density_g_per_cm3": 9.59, "formation_energy_eV_per_atom": -0.707, "band_gap_eV": 0.0, "magnetic_order": "antiferromagnetic", "net_spin_moment_μB_per_formula_unit": 0.0, "largest_atomic_spin_moment_μB": 1.67}, "structure": {"origin_choice": 2, "cell": {"a": 4.033, "c": 8.263}, "sites": [["U", "2c", 0.25, 0.25, 0.2819], ["As", "2a", 0.75, 0.25, 0], ["As", "2c", 0.25, 0.25, 0.6399]], "relaxed_in": "rVV10", "starting_structure": "a measured one from the Crystallography Open Database", "before_relaxation": {"space_group": "P4/nmm", "origin_choice": 2, "cell": {"a": 3.954, "c": 8.116}, "sites": [["U", "2c", 0.25, 0.25, 0.2827], ["As", "2a", 0.75, 0.25, 0], ["As", "2c", 0.25, 0.25, 0.641]]}}, "measured": ["Measured at an unlisted temperature: a = 3.954 Å and c = 8.116 Å (Journal de Physique (Paris) 26, 561, 1965; COD 1541347). The relaxed volume is 5.9% larger. In the measured cell, the relaxed fractional coordinates put every atom within 0.01 Å of its measured place."], "notes_on_the_results": {"notes": ["Relaxed UAs₂: space group P4/nmm, 6 atoms in the primitive cell, 22.40 Å³ per atom, 9.59 g/cm³", "Neighbours: U has 9 As (4 at 2.92, 1 at 2.96 and 4 at 3.08 Å). As1 has 4 As at 2.85 Å and 4 U at 3.08 Å. As2 has 5 U (4 at 2.92 and 1 at 2.96 Å).", "Formation energy: −0.707 eV per atom, from α-U (space group Cmcm) and grey As (space group R-3m).", "Magnetism: antiferromagnetic, with no net moment. Spins are opposed in half of the U–U pairs at 4.03 Å and in half at 4.60 Å. The spins form (100) layers 2.0 Å apart, two up and two down. The moments within atomic spheres, whose radii are about 0.4 of each atom's shortest bond and so grow with it, are U ±1.67 μB.", "This is the lowest state found from seven collinear starts. On the structure relaxed from parallel spins, rougher runs with fewer k-points give the states these energies in meV per U, by the share of U–U pairs that are opposed: parallel, 0; this order (half at 4.02 Å, half at 4.57 Å and half at 5.45 Å), +0.3; none at 4.02 Å, none at 4.57 Å and all at 5.45 Å, +0.7; none at 4.02 Å, all at 4.57 Å and none at 5.45 Å, +8.5; all at 4.02 Å, half at 4.57 Å and half at 5.45 Å, +32. With each relaxed and with the full k-points, this state lies 13.5 meV per U below parallel spins. The list leaves out further states, from +14.6 up.", "This order strains the crystal by up to 1.3% and shifts atoms by up to 0.02 Å, which is averaged out in the structure above.", "Band gap (rVV10): none, so it is a metal. The density of states at the Fermi level, averaged over about 0.1 eV, is 0.75 per eV per atom. Spin–orbit coupling, which is left out, splits the 5f bands of uranium, and DFT can miss strong correlation in them, so the real states at the Fermi level may be quite different."]}, "run_times": {"this_calculation": ["VASP, rVV10 single point, 12 runs: from 36 s (6 atoms, 192 k-points, light settings) to 8.5 min (12 atoms, 96 k-points, spin-polarised, light settings) on 16 vCPUs, summing to 40 min.", "The learned potential PET-OMat, finite-difference Hessian to precondition DFT's relaxation, 3 runs: from 8 s (6 atoms) to 10 s (12 atoms) on 4 vCPUs (AMD EPYC), summing to 27 s.", "VASP, rVV10 relaxation, 3 runs (spin-polarised): from 3.8 min (6 atoms, 144 k-points, 3 steps) to 13 min (12 atoms, 72 k-points, 4 steps) on 16 vCPUs (AMD EPYC), summing to 23 min.", "VASP, rVV10 single point with band energies (12 atoms, 192 k-points, bands at 138 k-points, spin-polarised): 19 min on 16 vCPUs (AMD EPYC).", "Together these used 22 vCPU-hours."]}}